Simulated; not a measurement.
{"formula": "CrNbF6", "space_group": "P-1", "property": "lattice thermal conductivity", "of": {"temperature_K": 600}, "method": {"name": "the phonons' Boltzmann equation with three-phonon, four-phonon and isotope scattering but none by spins, and wave-like tunnelling between branches, on forces from r²SCAN+U", "program": "The DFT code, phono3py 4.13 and FourPhonon 1.3, with our own scripts for the force constants", "known_error": "In our tests near 300 K, some in PBEsol, crystals that were too anharmonic for this method or had imaginary modes came out at 0.3 to 4 times the measured value."}, "notes": ["The crystal is taken as perfectly ordered, and any mixing of its elements on one kind of site, as in a solid solution, would usually lower the conductivity, and greatly if their masses differ widely.", "The forces are those of the antiferromagnetic state that was calculated, at 0 K. Heat that the spins carry is left out, and so is their scattering of phonons. That scattering would lower the lattice's part, above all where the spins are disordered. In our test at 300 K, MnF₂, MnO and MnTe, and NiO and Fe₂O₃ with a U, came out at 0.7 to 1.4 times their measured conductivities, but Cr₂O₃ at 3.4 times.", "An element's sites are numbered in the order in which the structure lists them.", "Wavevectors q are in the reciprocal axes of the conventional cell.", "The remaining notes are on the crystal's structure and ground state.", "r²SCAN+U can choose the wrong magnetic order, or give one to a crystal that really has none."], "caution": "Some of these results are doubtful; see the notes after them.", "structure": {"cell": {"a": 5.174, "b": 5.203, "c": 5.565, "alpha": 63.89, "beta": 89.95, "gamma": 62.65}, "sites": [["Cr", "1a", 0, 0, 0], ["Nb", "1f", 0.5, 0, 0.5], ["F", "2i", 0.1294, 0.1121, 0.2578], ["F", "2i", 0.2542, 0.1207, 0.7571], ["F", "2i", 0.4065, 0.4499, 0.2747]], "relaxed_in": "r²SCAN+U (U = 1 eV on Cr)", "starting_structure": "a calculated one from the Alexandria database"}, "values": {"conductivity_W_per_m_K": null}, "ground_state": {"method": "r²SCAN+U", "program": "dft", "energy_above_hull_meV_per_atom": 30, "magnetic_order": "antiferromagnetic", "kind_of_order_is_decided_in_this_method": false}, "notes_on_the_results": {"notes": ["The conductivity isn't settled, since in displacements as large as thermal motion's at 600 K the cubic forces are 31.8% of the harmonic ones, and we trust force constants of the lattice at rest only up to 30%. The fitted force constants give no imaginary phonon.", "Its phonons' widths are on average 14.1% of their frequencies, where we trust this perturbation theory only up to 8%. Without four-phonon scattering, whose calculated rates are unsure once they are so high, the mean width would be 7.8%. The solution itself came to 1.49 W/(m K), as a mean over directions. That and the figures below may be far off, and count as no values. In our tests, crystals that were too anharmonic mostly came out at 0.4 to 0.9 times their measured conductivities, but CuI at 4 times. The force constants were fitted to the forces in 86 randomly displaced supercells, with Born charges found by perturbation theory with PBEsol+U, on the crystal as relaxed in that, with a U of 2.8 eV on Cr and 3.5 eV on Nb.", "By direction, the solution came to 1.61 W/(m K) along a, 1.27 along b and 2.06 along c, and its principal values are 0.80, 1.60 and 2.08. The lowest lies 6° from the normal to a and c.", "The heat capacity is 2.73 MJ/(m³ K). In displacements as large as classical thermal motion's, the cubic forces are 32% of the harmonic ones. The strongest bonds set that figure, which says little of a loosely held atom. Over all the modes, most of which carry little heat, the phonons' widths are on average 14.1% of their frequencies, and would be 7.8% without four-phonon scattering. Four-phonon collisions make 37% of the scattering of those that carry the heat.", "Half of the heat is carried by phonons below 54 cm⁻¹, and nine tenths below 353, in a spectrum that reaches 664 and whose widest gap runs from 417 to 462. Half is carried by free paths of over 2.5 nm, in modes that hold 2.3% of the heat capacity. Half is carried by phonons that are faster than 2.9 km/s, and half by those that live longer than 0.93 ps. These medians follow whichever modes still carry the heat, so more scattering can raise them. Those figures are of the mean over directions. In the worst one, half of the heat is carried by modes that hold 1.1% of the heat capacity, and the carriers' velocities have a median component that way of 1.7 km/s, and their lifetimes a median of 0.84 ps. In the best, those are 1.4%, 2.5 km/s and 0.93 ps.", "By frequency, in steps of 50 cm⁻¹ from zero, the shares of the heat are 47, 23, 5, 4, 3, 6, 2, 5, 0 and 0%, with 5% above 500. By branch, counted from the lowest at each wavevector, the first 6 carry 22, 30, 16, 2, 1 and 2%, and the other 18 together 27%.", "These are the 8 modes with the largest shares of the heat on this mesh of 1,331 wavevectors, each with its number of equivalent wavevectors, its frequency, speed and lifetime, and their joint share: branch 2 at q = (0, 0, 1/11), ×2, 21 cm⁻¹, 4.3 km/s, 8.1 ps, 1.5%; branch 2 at q = (1/11, 0, 0), ×2, 21 cm⁻¹, 4.4 km/s, 6.9 ps, 1.5%; branch 2 at q = (0, 1/11, 1/11), ×2, 22 cm⁻¹, 4.0 km/s, 7.3 ps, 1.2%; branch 3 at q = (0, 0, 1/11), ×2, 26 cm⁻¹, 4.9 km/s, 5.1 ps, 1.2%; branch 2 at q = (1/11, 1/11, 1/11), ×2, 14 cm⁻¹, 2.1 km/s, 24 ps, 1.1%; branch 3 at q = (0, 1/11, 1/11), ×2, 24 cm⁻¹, 4.2 km/s, 5.3 ps, 1.0%; branch 3 at q = (1/11, 0, 0), ×2, 21 cm⁻¹, 4.3 km/s, 5.0 ps, 1.0%; branch 2 at q = (1/11, 1/11, 0), ×2, 22 cm⁻¹, 3.5 km/s, 6.1 ps, 0.8%. The modes nearest Γ also stand for the longer waves that the mesh misses, so their shares, and those of the lowest frequencies, depend on the mesh. The four-phonon rates are sampled at random, so the lifetime and share of a mode that is scattered mostly that way can be far off.", "It would be 45% higher without four-phonon scattering, the same with one isotope of each element, and 1% lower by relaxation times, which treat every collision as resisting the flow. Tunnelling between modes gives 38% of it, or 0.57 W/(m K), which is left out of the shares of the heat above. Our own correction for the longest sound waves, which phono3py's mesh samples poorly, gives 5% of the conductivity. In grains of 100 nm, whose walls scatter every phonon, it is 1.43 W/(m K), or 96% as much. That includes 0.57 W/(m K) of tunnelling, which was calculated again with the walls' scattering added to the modes' widths. Of the heat in those grains, tunnelling aside, half is carried below 58 cm⁻¹ and nine tenths below 358, and the lowest three branches carry 66%. With tunnelling, the conductivity within such a grain is 1.55 W/(m K) along a, 1.22 along b and 1.95 along c. Tunnelling isn't calculated again for the mean values without four-phonon scattering and with one isotope of each element, but is held at 0.57 W/(m K).", "By the fitted force constants, the lowest optical mode at Γ is 97 cm⁻¹, with 100% of its kinetic energy on F (44% on F2 and 28% on F3); and the lowest mode of the waves that double the cell, at q = (0, 1/2, 0), is 32 cm⁻¹, moving the atoms mostly along c, with 40% of its kinetic energy on Nb, 37% on F (18% on F1 and 16% on F2) and 23% on Cr. Under 40 cm⁻¹ the fit can be off by tens of cm⁻¹, and can hide a weak instability. A mode can be low because its atoms are heavy, so these shares needn't show which atom is held most loosely.", "At 600 K its phonons are strongly damped. Heat then also shifts their frequencies, which is left out, and can change the value by a third or more.", "A separate calculation of its harmonic spectrum, by frozen waves, found no imaginary mode at its own wavevectors.", "The remaining notes are on the crystal's structure and ground state.", "The magnetic order is undecided, since the lowest states are too close to rank with confidence.", "The gap depends on the order: in r²SCAN+U and on the same k-points, another state, with a net moment of 5.0 μB per formula unit, has a gap that is 0.15 eV narrower.", "The crystal has moments on Nb, which has no U, and in our tests on such compounds the gap in r²SCAN+U was typically a third of HSE06's."]}, "run_times": {"this_property": ["Drawing of randomly displaced supercells: 1 s on 4 vCPUs (AMD EPYC).", "r²SCAN+U single point, 90 runs (spin-polarised): from 12 s (48 atoms, 2×2×2 k-mesh) to 2.5 min (80 atoms, 12 k-points) on 16 vCPUs, summing to 91 min.", "PBEsol+U single point, 4 runs (16 atoms, spin-polarised): from 9 s (24 k-points, light settings) to 26 s (48 k-points) on 4 vCPUs (Intel Xeon), summing to 72 s.", "PBEsol+U search for the lowest filling of the orbitals, 2 runs (16 atoms, 12 k-points, spin-polarised, light settings): 7 to 46 s each on 4 vCPUs (Intel Xeon).", "PBEsol+U relaxation, 3 runs (16 atoms, spin-polarised): from 9 s (150 k-points, 2 steps) to 18 s (48 k-points, 10 steps) on 16 vCPUs, summing to 37 s.", "PBEsol+U single point with band energies, 2 runs (16 atoms, 150 k-points, spin-polarised): 23 s (bands at 144 k-points) and 26 s (bands at 45 k-points) on 16 vCPUs (Intel Xeon).", "PBEsol+U DFPT permittivity and Born charges with their ground state (16 atoms, 60 k-points, further k-points of its own for the field's response, spin-polarised): 33 s on 16 vCPUs (Intel Xeon).", "phono3py and FourPhonon, phonon Boltzmann transport with three-phonon scattering and randomly sampled four-phonon processes, after a fit of force constants to given forces (8 atoms, 1,331 three-phonon q-points): 9.1 min on 16 vCPUs (AMD EPYC).", "Together these used 27 vCPU-hours."]}}